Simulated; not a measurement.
{"material": "Ta₂B on 4H-SiC(000-1)", "family": "contacts to silicon carbide", "design": {"semiconductor": "4H-SiC", "face": "(000-1)", "contact": "Ta2B"}, "name": "Ta₂B on 4H-SiC(000-1)", "semiconductor": "4H-SiC", "semiconductor_face": "(000-1)", "contact": "Ta2B", "contact_structure": "relaxed from COD 1511330", "contact_space_group": "I4/mcm", "spin": "none, so any magnetic order is left out", "terminating_element": null, "segregated_element": null, "method": "Periodic cells of alternating semiconductor and contact, each with two interfaces and its own orientation of the contact, which takes the strain. The learned potential PET-MAD chose each cell's endings and arrangement. Our DFT code then relaxed all but the semiconductor's middle in r²SCAN (PAW, 480 eV). A barrier joins r²SCAN's Fermi level to the bulk's HSE06 band edges through the electrostatic potential in that middle, with spin–orbit coupling in the valence edge. It is the named face's, and the interface energy is the mean of that face's and the opposite one's. The interface energy is against the bulk semiconductor and the strained contact, whose strain energy is the learned potential's, at the chemical potentials given, which are in the middle of any range that is left free, and against the pure element for any added atoms. That with no reservoir has each cell at the potentials that favour it least, of those that the two crystals allow. A relaxation has settled once its forces are under 0.12 eV/Å and the next step promises under 0.03 eV, or once they are under 0.35 eV/Å and two steps have gained under 0.03 eV.", "check_against_measurements": {"summary": "This method failed its comparison with measurements on such contacts. Against 8 published barriers of cleanly laid or reacted contacts on bare 6H-SiC, it was 0.39 eV off (root mean square), and 0.18 eV too high on average. Seven more, on oxygen-covered 3C-SiC, were 0.71 eV too low. Over all 15, the difference between two contacts was 0.51 eV off, which is worse than the 0.41 eV of predicting none, and had the right sign in only 12 of 23 pairs that differ by 0.2 eV or more. Most compounds, and interface energies, are unchecked. The calculated gaps are 0.11 to 0.14 eV under the measured ones in Hara's thesis (Kyoto University). So these values are this method's, and aren't known to be a real contact's.", "properties": {}}, "notes": ["with one cell, the barrier is that of the arrangement found, and another search could give a different one", "on this polar face the barrier is rough, as the potential's slope in the semiconductor's middle is followed in a straight line to the face", "every interface is clean and at 0 K; the search lets the outer 3 to 4 Å of each crystal mix, which for a reactive metal can take up most or all of the contact, as that may be only 11 Å thick", "the search is short and can miss the lowest arrangement, and the barriers have no image lowering or band bending", "the k-mesh is shifted to leave out the zone's centre, so states at a band's very edge aren't sampled; a negative barrier means that the Fermi level lies in the band, and its size is rough", "VASP supplied the band edges' small steps from the k-mesh to the true extrema, and the spin–orbit shift", "the search could add or remove outer atoms, so the element that meets the contact needn't be the one that usually ends this face"], "electron_barrier_eV": 1.37, "hole_barrier_eV": 1.77, "hse06_band_gap_eV": 3.14, "interface_energy_J_per_m2": 2.45, "interface_energy_with_no_reservoir_J_per_m2": 3.09, "values_are": "means over the cells", "cells_without_a_result": 0, "barrier_standard_error_eV": 0.27, "barrier_standard_error_is": "from the 0.27 eV by which such a contact's cells usually scatter", "chemical_potentials_against_the_elements_eV": {"Si": -0.36, "C": -0.36, "Ta": -0.44, "B": -0.88}, "cells": [{"contact_face": "(110)", "contact_strains_percent": [-0.5, -3.4], "area_angstrom2": 57.4, "formula": "C56B18Si64Ta40", "electron_barrier_eV": 1.37, "hole_barrier_eV": 1.77, "interface_energy_J_per_m2": 2.45, "rough_electron_barrier_at_the_opposite_face_eV": 1.07, "k_mesh": [4, 4, 1], "largest_force_eV_per_angstrom": 0.16, "relaxation_settled": true, "thickest_mixed_layer_angstrom": 0.4, "contact_atoms": 58, "contact_atoms_over_3.6_angstrom_from_the_semiconductors": 39, "structure_from_the_learned_potential": {"lattice_angstrom": [[6.152, 5.327, 0.0], [-7.689, 2.664, 0.0], [-3.379, 0.147, 36.292]], "species": ["Ta", "Ta", "Ta", "B", "B", "B", "B", "B", "B", "Ta", "Ta", "Ta", "Si", "Ta", "Ta", "Ta", "Ta", "Si", "Si", "Si", "Si", "Si", "Si", "Si", "C", "C", "C", "C", "C", "C", "C", "Si", "Si", "Si", "Si", "Si", "Si", "Si", "C", "C", "C", "C", "C", "C", "C", "Si", "Si", "Si", "Si", "Si", "Si", "Si", "C", "C", "C", "C", "C", "C", "C", "Si", "Si", "Si", "Si", "Si", "Si", "Si", "C", "C", "C", "C", "C", "C", "C", "Si", "Si", "Si", "Si", "Si", "Si", "Si", "C", "C", "C", "C", "C", "C", "C", "Si", "Si", "Si", "Si", "Si", "Si", "Si", "C", "C", "C", "C", "C", "C", "C", "Si", "Si", "Si", "Si", "Si", "Si", "Si", "C", "C", "C", "C", "C", "C", "C", "Si", "Si", "Si", "Si", "Si", "Si", "Si", "C", "C", "C", "C", "C", "C", "C", "Si", "Si", "Si", "Si", "Si", "Si", "Si", "Ta", "Ta", "Ta", "Ta", "Ta", "Ta", "Ta", "Ta", "Ta", "B", "B", "B", "B", "B", "B", "Ta", "Ta", "Ta", "Ta", "Ta", "Ta", "Ta", "Ta", "Ta", "Ta", "Ta", "Ta", "B", "B", "B", "B", "B", "B", "Ta", "Ta", "Ta", "Ta", "Ta", "Ta", "Ta", "Ta", "Ta"], "cartesian_positions_angstrom": [[0.388, 1.579, -15.107], [1.937, 6.045, -15.055], [-2.703, 5.167, -15.046], [-1.306, 3.228, -14.507], [-1.94, 1.435, -14.497], [3.288, 4.05, -14.48], [-5.0, 4.921, -14.4], [-0.381, 5.854, -14.366], [-5.905, 2.276, -14.35], [0.984, 3.804, -13.664], [-3.568, 3.004, -13.572], [-2.024, 7.464, -13.513], [-0.923, 2.143, -12.764], [-1.534, 4.752, -12.536], [0.908, 6.303, -12.422], [-6.119, 3.761, -12.419], [3.437, 3.271, -12.344], [3.106, 5.33, -10.522], [-1.576, 7.935, -10.491], [-4.57, 2.73, -10.449], [1.519, 2.743, -10.39], [-1.521, 2.683, -10.353], [-0.101, 5.292, -10.294], [-2.964, 5.265, -10.251], [1.522, 6.221, -9.886], [-6.172, 3.58, -9.864], [3.113, 3.556, -9.815], [-1.543, 0.886, -9.809], [-0.004, 3.546, -9.681], [-3.058, 3.505, -9.674], [-1.534, 6.254, -9.624], [-6.16, 3.562, -7.929], [1.536, 6.222, -7.931], [3.089, 3.561, -7.901], [-1.541, 0.884, -7.895], [-0.005, 3.546, -7.822], [-3.073, 3.537, -7.817], [-1.535, 6.232, -7.791], [1.548, 4.451, -7.283], [-4.626, 4.448, -7.277], [0.022, 7.124, -7.265], [-3.082, 1.755, -7.261], [-0.002, 1.761, -7.259], [4.602, 4.451, -7.241], [-1.539, 4.44, -7.214], [0.001, 1.768, -5.355], [1.543, 4.446, -5.362], [-4.622, 4.446, -5.362], [4.608, 4.446, -5.346], [-3.079, 1.768, -5.355], [-1.538, 4.44, -5.331], [0.013, 7.113, -5.356], [-6.15, 3.554, -4.723], [3.074, 3.553, -4.725], [-3.084, 3.55, -4.728], [-1.534, 6.224, -4.726], [-1.539, 0.891, -4.721], [0.007, 3.549, -4.728], [1.538, 6.214, -4.723], [-6.152, 3.552, -2.832], [3.076, 3.552, -2.832], [-3.076, 3.552, -2.832], [-1.538, 6.215, -2.832], [-1.538, 0.888, -2.832], [0.0, 3.552, -2.832], [1.538, 6.215, -2.832], [-4.614, 2.664, -2.209], [-3.076, 5.327, -2.209], [-1.538, 2.664, -2.209], [0.0, 5.327, -2.209], [0.0, 0.0, -2.209], [1.538, 2.664, -2.209], [3.076, 5.327, -2.209], [-4.614, 2.664, -0.315], [-3.076, 5.327, -0.315], [-1.538, 2.664, -0.315], [0.0, 5.327, -0.315], [0.0, 0.0, -0.315], [1.538, 2.664, -0.315], [3.076, 5.327, -0.315], [-6.152, 3.552, 0.315], [3.076, 3.552, 0.315], [-3.076, 3.552, 0.315], [-1.538, 6.215, 0.315], [-1.538, 0.888, 0.315], [0.0, 3.552, 0.315], [1.538, 6.215, 0.315], [-6.152, 3.552, 2.203], [3.076, 3.552, 2.203], [-3.076, 3.552, 2.203], [-1.538, 6.215, 2.203], [-1.538, 0.888, 2.203], [0.0, 3.552, 2.203], [1.538, 6.215, 2.203], [0.0, 1.776, 2.826], [1.538, 4.44, 2.826], [-4.614, 4.44, 2.826], [4.614, 4.44, 2.826], [-3.076, 1.776, 2.826], [-1.538, 4.44, 2.826], [0.0, 7.103, 2.826], [0.007, 1.78, 4.732], [1.538, 4.432, 4.732], [-4.621, 4.443, 4.732], [4.599, 4.431, 4.716], [-3.075, 1.776, 4.7], [-1.525, 4.431, 4.715], [0.001, 7.12, 4.716], [-6.155, 3.566, 5.409], [3.063, 3.54, 5.409], [-3.073, 3.551, 5.324], [-1.538, 6.215, 5.302], [-1.539, 0.884, 5.323], [0.014, 3.547, 5.406], [1.536, 6.218, 5.323], [-1.538, 6.212, 7.151], [1.538, 6.219, 7.188], [-1.542, 0.882, 7.189], [-3.074, 3.546, 7.19], [0.009, 3.558, 7.334], [-6.166, 3.558, 7.34], [3.075, 3.534, 7.341], [-1.55, 2.652, 7.815], [3.072, 5.339, 7.817], [-4.603, 2.656, 7.823], [-3.034, 5.301, 7.829], [6.113, 5.299, 7.829], [0.001, 5.372, 7.83], [1.531, 2.665, 8.109], [3.082, 5.722, 9.648], [-1.868, 2.468, 9.651], [-4.279, 2.466, 9.659], [-2.656, 5.388, 9.683], [-1.681, 7.596, 9.684], [-0.244, 5.649, 9.688], [1.474, 2.695, 10.178], [3.754, 4.273, 11.548], [-0.949, 3.756, 11.572], [-5.834, 2.623, 11.589], [-0.604, 1.036, 11.675], [1.23, 5.332, 11.688], [-3.635, 4.263, 11.691], [-1.448, 6.187, 12.862], [-3.033, 1.763, 12.856], [1.618, 2.64, 12.869], [4.568, 5.102, 13.607], [-0.664, 2.476, 13.624], [0.845, 6.84, 13.626], [-4.702, 3.31, 13.635], [-3.747, 5.942, 13.642], [-0.02, 4.261, 13.65], [-2.349, 4.013, 14.3], [-6.988, 3.128, 14.304], [2.292, 4.896, 14.312], [-0.244, 5.774, 15.636], [-1.781, 1.332, 15.615], [-4.857, 4.881, 15.63], [-4.334, 2.209, 15.74], [0.286, 3.107, 15.752], [-2.787, 6.651, 15.747], [-6.839, 3.081, 17.067], [-2.222, 3.975, 17.066], [2.388, 4.857, 17.072], [0.714, 6.433, 17.764], [-0.824, 1.99, 17.754], [-3.898, 5.56, 17.758], [-4.516, 3.769, 17.752], [0.096, 4.653, 17.767], [4.707, 5.533, 17.759], [-3.12, 1.796, 18.445], [1.493, 2.682, 18.462], [-1.581, 6.236, 18.473], [-5.628, 2.683, 19.734], [-1.02, 3.537, 19.752], [3.594, 4.443, 19.807], [-3.559, 4.449, 19.884], [1.042, 5.331, 19.922], [-0.49, 0.874, 19.904]]}, "structure_relaxed_in_r2scan": {"lattice_angstrom": [[6.152, 5.327, 0.0], [-7.689, 2.664, 0.0], [-3.358, 0.121, 36.268]], "species": ["Ta", "Ta", "Ta", "B", "B", "B", "B", "B", "B", "Ta", "Ta", "Ta", "Si", "Ta", "Ta", "Ta", "Ta", "Si", "Si", "Si", "Si", "Si", "Si", "Si", "C", "C", "C", "C", "C", "C", "C", "Si", "Si", "Si", "Si", "Si", "Si", "Si", "C", "C", "C", "C", "C", "C", "C", "Si", "Si", "Si", "Si", "Si", "Si", "Si", "C", "C", "C", "C", "C", "C", "C", "Si", "Si", "Si", "Si", "Si", "Si", "Si", "C", "C", "C", "C", "C", "C", "C", "Si", "Si", "Si", "Si", "Si", "Si", "Si", "C", "C", "C", "C", "C", "C", "C", "Si", "Si", "Si", "Si", "Si", "Si", "Si", "C", "C", "C", "C", "C", "C", "C", "Si", "Si", "Si", "Si", "Si", "Si", "Si", "C", "C", "C", "C", "C", "C", "C", "Si", "Si", "Si", "Si", "Si", "Si", "Si", "C", "C", "C", "C", "C", "C", "C", "Si", "Si", "Si", "Si", "Si", "Si", "Si", "Ta", "Ta", "Ta", "Ta", "Ta", "Ta", "Ta", "Ta", "Ta", "B", "B", "B", "B", "B", "B", "Ta", "Ta", "Ta", "Ta", "Ta", "Ta", "Ta", "Ta", "Ta", "Ta", "Ta", "Ta", "B", "B", "B", "B", "B", "B", "Ta", "Ta", "Ta", "Ta", "Ta", "Ta", "Ta", "Ta", "Ta"], "cartesian_positions_angstrom": [[0.372, 1.61, -15.078], [1.914, 6.082, -15.056], [-2.73, 5.206, -15.036], [-1.307, 3.294, -14.495], [-1.957, 1.437, -14.479], [3.288, 4.114, -14.462], [-5.025, 4.918, -14.362], [-0.403, 5.862, -14.362], [-5.914, 2.32, -14.328], [0.964, 3.861, -13.662], [-3.584, 3.023, -13.586], [-2.043, 7.486, -13.487], [-0.947, 2.193, -12.744], [-1.575, 4.794, -12.534], [0.856, 6.319, -12.41], [-6.136, 3.786, -12.367], [3.421, 3.287, -12.331], [3.103, 5.338, -10.547], [-1.596, 7.905, -10.521], [-4.567, 2.73, -10.456], [1.525, 2.752, -10.37], [-1.509, 2.676, -10.36], [-0.125, 5.257, -10.306], [-2.932, 5.246, -10.279], [1.509, 6.212, -9.895], [-6.174, 3.577, -9.871], [3.13, 3.552, -9.83], [-1.537, 0.882, -9.808], [0.006, 3.529, -9.662], [-3.058, 3.493, -9.674], [-1.529, 6.255, -9.61], [-6.164, 3.556, -7.927], [1.533, 6.216, -7.932], [3.095, 3.554, -7.906], [-1.541, 0.877, -7.901], [0.002, 3.537, -7.815], [-3.074, 3.524, -7.822], [-1.533, 6.232, -7.788], [1.552, 4.444, -7.276], [-4.624, 4.44, -7.277], [0.024, 7.119, -7.255], [-3.081, 1.748, -7.254], [-0.003, 1.754, -7.249], [4.604, 4.445, -7.233], [-1.538, 4.435, -7.211], [0.001, 1.763, -5.354], [1.546, 4.444, -5.363], [-4.621, 4.441, -5.364], [4.607, 4.443, -5.346], [-3.078, 1.762, -5.355], [-1.538, 4.436, -5.333], [0.015, 7.111, -5.355], [-6.149, 3.552, -4.721], [3.075, 3.549, -4.724], [-3.082, 3.546, -4.727], [-1.534, 6.221, -4.725], [-1.538, 0.888, -4.718], [0.007, 3.546, -4.727], [1.538, 6.212, -4.721], [-6.152, 3.552, -2.832], [3.076, 3.552, -2.832], [-3.076, 3.552, -2.832], [-1.538, 6.215, -2.832], [-1.538, 0.888, -2.832], [0.0, 3.552, -2.832], [1.538, 6.215, -2.832], [-4.614, 2.664, -2.209], [-3.076, 5.327, -2.209], [-1.538, 2.664, -2.209], [0.0, 5.327, -2.209], [0.0, 0.0, -2.209], [1.538, 2.664, -2.209], [3.076, 5.327, -2.209], [-4.614, 2.664, -0.315], [-3.076, 5.327, -0.315], [-1.538, 2.664, -0.315], [0.0, 5.327, -0.315], [0.0, 0.0, -0.315], [1.538, 2.664, -0.315], [3.076, 5.327, -0.315], [-6.152, 3.552, 0.315], [3.076, 3.552, 0.315], [-3.076, 3.552, 0.315], [-1.538, 6.215, 0.315], [-1.538, 0.888, 0.315], [0.0, 3.552, 0.315], [1.538, 6.215, 0.315], [-6.152, 3.552, 2.203], [3.076, 3.552, 2.203], [-3.076, 3.552, 2.203], [-1.538, 6.215, 2.203], [-1.538, 0.888, 2.203], [0.0, 3.552, 2.203], [1.538, 6.215, 2.203], [0.0, 1.776, 2.826], [1.538, 4.44, 2.826], [-4.614, 4.44, 2.826], [4.614, 4.44, 2.826], [-3.076, 1.776, 2.826], [-1.538, 4.44, 2.826], [0.0, 7.103, 2.826], [0.006, 1.779, 4.732], [1.536, 4.432, 4.732], [-4.622, 4.443, 4.732], [4.599, 4.431, 4.718], [-3.077, 1.775, 4.705], [-1.525, 4.432, 4.717], [-0.002, 7.12, 4.717], [-6.156, 3.566, 5.4], [3.062, 3.542, 5.398], [-3.072, 3.552, 5.319], [-1.538, 6.215, 5.302], [-1.54, 0.882, 5.323], [0.012, 3.546, 5.398], [1.531, 6.22, 5.322], [-1.538, 6.214, 7.156], [1.526, 6.224, 7.19], [-1.543, 0.877, 7.193], [-3.069, 3.553, 7.186], [0.013, 3.552, 7.331], [-6.166, 3.566, 7.336], [3.065, 3.536, 7.332], [-1.55, 2.646, 7.815], [3.058, 5.346, 7.813], [-4.597, 2.668, 7.817], [-3.041, 5.311, 7.82], [6.119, 5.3, 7.837], [-0.006, 5.362, 7.834], [1.533, 2.664, 8.092], [3.001, 5.729, 9.645], [-1.854, 2.425, 9.652], [-4.248, 2.532, 9.656], [-2.693, 5.413, 9.672], [-1.657, 7.59, 9.695], [-0.278, 5.589, 9.701], [1.51, 2.679, 10.171], [3.774, 4.297, 11.541], [-0.979, 3.718, 11.601], [-5.794, 2.598, 11.611], [-0.557, 1.006, 11.73], [1.204, 5.315, 11.731], [-3.63, 4.297, 11.728], [-1.429, 6.184, 12.919], [-3.037, 1.76, 12.895], [1.602, 2.649, 12.892], [4.581, 5.133, 13.626], [-0.674, 2.455, 13.666], [0.843, 6.819, 13.673], [-4.686, 3.346, 13.666], [-3.756, 5.923, 13.651], [-0.01, 4.287, 13.669], [-2.344, 4.017, 14.329], [-6.968, 3.132, 14.331], [2.303, 4.897, 14.329], [-0.231, 5.767, 15.658], [-1.775, 1.329, 15.64], [-4.848, 4.886, 15.645], [-4.335, 2.222, 15.753], [0.283, 3.106, 15.75], [-2.792, 6.661, 15.75], [-6.851, 3.091, 17.083], [-2.233, 3.984, 17.079], [2.378, 4.866, 17.083], [0.732, 6.478, 17.772], [-0.807, 2.035, 17.764], [-3.882, 5.607, 17.76], [-4.526, 3.741, 17.757], [0.089, 4.616, 17.773], [4.696, 5.499, 17.773], [-3.105, 1.798, 18.438], [1.51, 2.678, 18.466], [-1.55, 6.233, 18.469], [-5.615, 2.684, 19.752], [-1.009, 3.54, 19.765], [3.597, 4.456, 19.808], [-3.555, 4.463, 19.858], [1.042, 5.328, 19.902], [-0.493, 0.881, 19.901]]}}], "notes_on_the_results": {"notes": ["the search could add or remove atoms at the chemical potentials given, as if from a reservoir, and the interface energy includes what that gained; had the two crystals been their only source, with pure elements left over, the same cells would give 3.09 J/m², or less if those elements reacted in turn"]}, "run_times": ["structure search with the learned potential PET-MAD, 2 runs (178 to 231 atoms): 691 to 1,516 s each on 16 vCPUs (AMD EPYC, Intel Xeon).", "r²SCAN relaxation in our DFT code (178 atoms): 588 s on 16 vCPUs (Intel Xeon).", "r²SCAN single point in our DFT code (178 atoms): 763 s on 16 vCPUs (AMD EPYC)."]}